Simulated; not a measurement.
{"formula": "Sc3RhAl3Ge2", "space_group": "P-62m", "property": "relaxed structure and formation energy", "method": {"name": "r²SCAN", "program": "dft", "known_error": "On alloys and other crystals with few anions or none in our tests, it missed measured formation enthalpies by 0.05 eV per atom and volumes by 1.5% on average. Its competing phases and elements may have used any of our builds. Put on one zero, their energies agreed within 0.13 meV per atom in nine of ten, but about one magnetic run in fifty ended in another state."}, "notes": ["A learned potential took the relaxation's first steps, and DFT finished it. No distortion of lower symmetry was looked for, except any that an order of spins or orbitals brings, so the crystal may be unstable against one.", "The hull is built from a list of measured and predicted phases of these elements, in the same method. Most of those were relaxed by a learned potential and then loosely by DFT, which in a few left the potential's cell as it was.", "In our tests the cohesive energies of 22 transition metals missed by 0.4 eV per atom on average, and a compound carries its elements' errors in proportion.", "The states at the Fermi level are averaged over about 0.1 eV.", "The formation energy is relative to hcp Sc (ferromagnetic in r²SCAN, unlike the real metal; the moments lower that metal by about 40 meV per Sc atom), fcc Rh, fcc Al and diamond Ge.", "Our list of phases has no other structure of this formula, so none was compared."], "values": {"formation_energy_eV_per_atom": -0.928, "energy_above_hull_meV_per_atom": 0, "cohesive_energy_eV_per_atom": 4.93, "band_gap_eV": 0.0, "states_at_fermi_level_per_eV_per_atom": 0.3, "unenhanced_sommerfeld_coefficient_mJ_per_K2_per_mol_of_atoms": 0.7, "density_g_per_cm3": 4.94, "volume_Å3_per_atom": 17.33, "magnetic_order": "none", "dimensions_of_bonding": 3, "is_polar": false, "nearest_neighbours_Å": {"Rh–Al": 2.57, "Al–Ge": 2.6, "Sc–Rh": 2.76}, "neighbours": {"Sc": "1 Rh at 2.76 Å, 4 Ge at 2.85 Å, 6 Al (2 at 3.08 and 4 at 3.14 Å) and 4 Sc at 3.47 Å", "Rh": "6 Al at 2.57 Å and 3 Sc at 2.76 Å", "Al": "2 Rh at 2.57 Å, 2 Ge at 2.60 Å, 2 Al at 2.73 Å and 6 Sc (2 at 3.08 and 4 at 3.14 Å)", "Ge": "3 Al at 2.60 Å and 6 Sc at 2.85 Å"}, "shortest_distances_of_other_pairs_Å": {"Ge–Ge": 3.84}, "lowest_mixture_of_other_formulas": [{"formula": "Sc2Rh3Al9", "space_group": "C2/c", "share_of_atoms": 0.518, "formation_energy_eV_per_atom": -0.859, "structure_is_from": "Alexandria"}, {"formula": "Sc5Ge4", "space_group": "Pnma", "share_of_atoms": 0.333, "formation_energy_eV_per_atom": -0.927, "structure_is_from": "the Materials Project"}, {"formula": "ScGe", "space_group": "Cmcm", "share_of_atoms": 0.148, "formation_energy_eV_per_atom": -0.895, "structure_is_from": "the Materials Project"}], "energy_above_that_mixture_meV_per_atom": -41}, "structure": {"cell": {"a": 6.657, "c": 4.064}, "sites": [["Sc", "3f", 0.415, 0, 0], ["Rh", "1a", 0, 0, 0], ["Al", "3g", 0.7635, 0, 0.5], ["Ge", "2d", "1/3", "2/3", 0.5]], "relaxed_in": "r²SCAN", "before_relaxation": {"source": "a calculated one from the Open Quantum Materials Database", "space_group": "P-62m", "cell": {"a": 6.692, "c": 4.075}, "sites": [["Sc", "3f", 0.4151, 0, 0], ["Rh", "1a", 0, 0, 0], ["Al", "3g", 0.7627, 0, 0.5], ["Ge", "2d", "1/3", "2/3", 0.5]]}}, "notes_on_the_results": {"notes": ["The relaxed crystal is itself among the listed phases, one from OQMD.", "No lower state came from starting with parallel spins."]}, "run_times": {"relaxation_and_ground_state": ["The learned potential PET-MAD, first guess at the structure, which DFT may not use (9 atoms): 13 s on 4 vCPUs (AMD EPYC).", "r²SCAN single point, 5 runs (9 atoms): from 8 s (243 k-points, light settings) to 18 s (768 k-points) on 4 vCPUs (AMD EPYC), summing to 69 s.", "r²SCAN relaxation (9 atoms, 324 k-points, 5 steps): 19 s on 4 vCPUs (AMD EPYC).", "r²SCAN single point with band energies (9 atoms, 360 k-points, bands at 134 k-points): 22 s on 4 vCPUs (AMD EPYC).", "Together these used 8.2 vCPU-minutes."]}}